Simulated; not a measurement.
{"formula": "Y2VO5", "space_group": "C2/c", "property": "band gap", "method": {"name": "HSE06, without phonons or spin–orbit coupling", "program": "dft", "known_error": "In our tests on seven magnetic oxides of Ti or V, HSE06's gap was 0.9 to 2.2 eV wider than the measured one."}, "notes": ["The least direct gap is taken within one spin.", "HSE06's band edges were sought on its k-mesh, at points where the ground state's bands lie at or near their edges, and where its own levels pointed to a narrower gap. So a place that symmetry doesn't fix is usually taken from those bands, and is only rough.", "Excitations within a partly filled d shell can absorb light far below this gap.", "Coordinates of k are in the reciprocal axes of the conventional cell.", "The remaining notes are on the crystal's structure and ground state.", "r²SCAN+U can choose the wrong magnetic order, or give one to a crystal that really has none.", "A U can give moments to a compound with one d electron that really has none, as it does the metal SrVO₃, and VO₂, whose ions really pair."], "caution": "The crystal's structure or ground state is in some doubt; see the notes after the results.", "structure": {"cell": {"a": 15.082, "b": 6.828, "c": 10.26, "beta": 121.75}, "sites": [["Y", "8f", 0.0326, 0.2396, 0.4557], ["Y", "8f", 0.1339, 0.1417, 0.8328], ["V", "8f", 0.1856, 0.4038, 0.3102], ["O", "8f", 0.0202, 0.1036, 0.903], ["O", "8f", 0.078, 0.515, 0.1473], ["O", "8f", 0.1115, 0.191, 0.3084], ["O", "8f", 0.194, 0.1596, 0.6674], ["O", "8f", 0.2064, 0.4298, 0.9576]], "relaxed_in": "r²SCAN+U (U = 1 eV on V)", "starting_structure": "a calculated one from the Materials Project"}, "values": {"band_gap_eV": 2.78, "gap_type": "indirect, but nearly direct", "valence_top_at": "near k = (0, 0.5, 0)", "conduction_bottom_at": "zone-boundary point k = (1, 0, 0)", "least_direct_gap_eV": 2.81, "least_direct_gap_at": "near k = (0, 0.62, 0)", "sizes_of_the_largest_moments_within_atomic_spheres_μB": {"V": 0.71}}, "ground_state": {"method": "r²SCAN+U", "program": "dft", "energy_above_hull_meV_per_atom": 68, "band_gap_eV": 1.17, "magnetic_order": "ferromagnetic", "kind_of_order_is_decided_in_this_method": false}, "notes_on_the_results": {"notes": ["Both edges belong to the majority spin.", "The remaining notes are on the crystal's structure and ground state.", "The magnetic order is undecided, since the lowest states are too close to rank with confidence.", "The gap depends on the order: in r²SCAN+U and on the same k-points, another state, with opposed spins and no net moment, has a gap that is 0.10 eV wider."]}, "run_times": {"this_property": ["HSE06 single point with band energies (32 atoms, 18 k-points, bands at 3 k-points, spin-polarised): 11 min on 16 vCPUs (AMD EPYC)."]}}